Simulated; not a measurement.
{"title": "an adsorbed Al atom taking Cl from the terrace, and leaving as AlCl, on NiAl(110) with 1 Cl on the cell's terrace", "sort": "a metal adatom's uptake of a ligand, and its desorption", "process": "chemical etching, by neutral molecules or atoms in a vacuum, with no ions, light or solvent", "equation": "*Al + *Cl → AlCl(g)", "notation": "A star marks an atom or group that is bound to the metal, and (g) one molecule in the gas. The adatom is written with every ligand that touches it, whether or not that also touches the terrace.", "surface": "NiAl(110), with one Al adatom as *Al, and 1 further Cl on the terrace in each cell (1.1 per nm²). A learned potential relaxed 240 arrangements, and DFT 3 of the lowest that have just those ligands on the adatom, a further Cl near it and a whole terrace. The lowest that kept those ligands and the terrace in DFT is used, and another form may be lower.", "series": [{"series": "A metal's adatom takes a ligand from the terrace and desorbs (the element that it takes: Cl; the atoms of that element that it already has: 0; its other ligands, which are O atoms: 0; the atoms of that element on the cell's terrace: 1)", "what_changes": "the metal and its face", "here": "Al on NiAl(110)"}, {"series": "A metal's adatom takes a ligand from the terrace and desorbs (the metal and its face: Al on NiAl(110); the atoms of that element that it already has: 0; its other ligands, which are O atoms: 0; the atoms of that element on the cell's terrace: 1)", "what_changes": "the element that it takes", "here": "Cl"}, {"series": "A metal's adatom takes a ligand from the terrace and desorbs (the metal and its face: Al on NiAl(110); the element that it takes: Cl; its other ligands, which are O atoms: 0; the atoms of that element on the cell's terrace: 1)", "what_changes": "the atoms of that element that it already has", "here": 0}], "method": {"slab": "The slab was cut from the bulk crystal, with 4 atomic layers. The lowest 2 are held at the bulk's places. For this record DFT relaxed all but the 32 held atoms of the slab's 66 (Al₃₃Ni₃₂Cl), in a periodic cell of 11.43 by 9.90 Å at 125° (0.92 nm²) that is 22.5 Å high.", "dft": "Plane-wave PAW DFT, with a cutoff of 510 eV (around which the plane waves fade out), a 3×3 mesh of k-points centred on Γ, Gaussian smearing of 0.2 eV and a dipole correction. Each gas is one molecule in a box, at the same cutoff. Structures were converged on r²SCAN+rVV10's own forces, to 0.03 eV/Å unless a doubt says otherwise, by our optimiser, in which a learned potential only chooses the next point. Each energy is then a single point with a search for lower electronic states, magnetic ones included. The values in rev-vdW-DF2 and RPBE are such single points on r²SCAN+rVV10's structures, and not those methods' own minima or saddles. RPBE has no dispersion term, so can put a state that dispersion binds, as it does a large adsorbed molecule, far too high. The values on a finer k-mesh are single points on the same structures.", "search": "Paths were searched with the potential PET-MAD (PET-MAD-S 1.6, learned from r²SCAN without spin), with D3(BJ) added. From 2 choices of reacting atoms it relaxed 95 poses with the bonds half made, tried to climb from 1 of them to saddles, and drove the bonds from 10 other starts, and found 11 paths, repeats included. The choices were of these sorts: with Cl pulled along the terrace; with Cl pulled off the terrace. 5 of the lowest paths were then tried in DFT. The record gives the lowest, preferring those without side reactions. Each saddle has a negative curvature in DFT, and was followed down on both sides. A lower path, or another reaction altogether, may exist. Beside those counts, a second search from 21 new starts, with another learned potential, offered DFT two further paths. The path that is given came from it. The path leaves out a move of over 1 Å on the terrace. So a learned potential tried 141 hops, turns and uptakes, in search of a whole route, with any minima that the terrace's symmetry or an exchange of like atoms relates taken as one. DFT sized 1 route, by a few steps of relaxation at new minima, and across the proposed modes of new saddles.", "zero_point_terms": "They are harmonic, from the vibrations of 9 atoms at and around the reacting bonds, with all the others held."}, "known_errors": ["This sort of step hasn't been checked against measurements. In a related check of 14 measured bonds of H, O, Cl and I atoms to metals, r²SCAN+rVV10 overbound by a mean 12% (28% in the four with a halogen), where RPBE erred by 5%.", "In 25 such steps whose site and path were searched again, from other seeds and harder, the barrier moved by a mean 0.09 eV (16%). It fell by 0.1 to 0.2 eV in four, and rose by 0.1 to 0.5 eV in six. ", "Energies are electronic ones, extrapolated to no smearing, with no zero-point, thermal or entropy terms and no spin–orbit coupling. They hold for this slab and coverage, and the slab's size wasn't varied for this case.", "The adatom stands for one that a step edge, an ion or earlier etching has supplied, and the cost of making it isn't included. Real metals often etch through a thicker reacted layer, or as dimers and trimers, which weren't calculated."], "reacting_bonds": {"mechanism_searched": "The adatom binds one more Cl, which may also stay bound to the terrace. The path ends at the adsorbed AlCl, if that has a minimum, and the desorption is then given only as an energy.", "bonds_to_form": ["Al65–Cl66"], "bonds_free_to_break_or_stay": ["Al57–Cl66", "Ni52–Cl66", "Ni54–Cl66"]}, "outcome": "One saddle was found on the path. The step's largest rise is from the path's end to the products apart. The barrier counts from before a move of 2.9 Å to the path's start, whose own saddle wasn't located. At the path's end the new ligand is clear of the terrace.", "values": [{"quantity": "barrier", "definition": "The energy of the saddle less that of the surface before the step. The path itself starts 0.05 eV above the latter, and no saddle between those two was converged.", "eV": {"r²SCAN+rVV10": 0.12, "rev-vdW-DF2": 0.02, "RPBE": -0.02, "r²SCAN+rVV10 on a finer k-mesh": 0.12}, "agreement": "The slab's 2 methods with dispersion span 0.10 eV, or 83% of r²SCAN+rVV10's value.", "zero_point_term_to_add_eV": {"r²SCAN+rVV10": -0.01}}, {"quantity": "reverse barrier", "definition": "The energy of the saddle less that of the path's end.", "eV": {"r²SCAN+rVV10": 1.35, "rev-vdW-DF2": 1.16, "RPBE": 1.5, "r²SCAN+rVV10 on a finer k-mesh": 1.37}, "agreement": "The slab's 2 methods with dispersion span 0.19 eV, or 14% of r²SCAN+rVV10's value.", "zero_point_term_to_add_eV": {"r²SCAN+rVV10": -0.02}}, {"quantity": "largest rise", "definition": "Each method's own largest rise from one state to a later one, between the reactants and the products, among the states that it calculated. In r²SCAN+rVV10 it's from the path's end to the products apart.", "eV": {"r²SCAN+rVV10": 2.86, "rev-vdW-DF2": 2.31, "RPBE": 1.97, "r²SCAN+rVV10 on a finer k-mesh": 2.87}, "agreement": "The slab's 2 methods with dispersion span 0.55 eV, or 19% of r²SCAN+rVV10's value.", "zero_point_term_to_add_eV": {"r²SCAN+rVV10": -0.05}}, {"quantity": "reaction energy", "definition": "The energy of the products apart less that of the surface before the step. It's negative where the step releases energy. The surface after was relaxed from this path's end, and may not be in its lowest form.", "eV": {"r²SCAN+rVV10": 1.64, "rev-vdW-DF2": 1.17, "RPBE": 0.45, "r²SCAN+rVV10 on a finer k-mesh": 1.61}, "agreement": "The slab's 2 methods with dispersion agree on the sign, and span 0.47 eV, or 29% of r²SCAN+rVV10's value. RPBE, without dispersion, has the same sign as r²SCAN+rVV10.", "zero_point_term_to_add_eV": {"r²SCAN+rVV10": -0.04}}, {"quantity": "reaction energy before anything leaves", "definition": "The energy of the path's end less that of the surface before the step. The path's end may not be the adsorbed product's lowest form.", "eV": {"r²SCAN+rVV10": -1.23, "rev-vdW-DF2": -1.14, "RPBE": -1.52, "r²SCAN+rVV10 on a finer k-mesh": -1.26}, "agreement": "The slab's 2 methods with dispersion agree on the sign, and span 0.09 eV, or 7% of r²SCAN+rVV10's value. RPBE, without dispersion, has the same sign as r²SCAN+rVV10.", "zero_point_term_to_add_eV": {"r²SCAN+rVV10": 0.02}}, {"quantity": "desorption energy of what leaves", "definition": "The energy of the products apart less that of the path's end. It includes the surface's relaxation afterwards, and no barrier to it was searched for. The path's end may not be the adsorbed product's lowest form.", "eV": {"r²SCAN+rVV10": 2.86, "rev-vdW-DF2": 2.31, "RPBE": 1.97, "r²SCAN+rVV10 on a finer k-mesh": 2.87}, "agreement": "The slab's 2 methods with dispersion agree on the sign, and span 0.55 eV, or 19% of r²SCAN+rVV10's value. RPBE, without dispersion, has the same sign as r²SCAN+rVV10.", "zero_point_term_to_add_eV": {"r²SCAN+rVV10": -0.05}}], "rate_constants": {"about": "log₁₀ of rates in s⁻¹ over one saddle at one site, by harmonic transition-state theory. Each takes its method's energies, and r²SCAN+rVV10's quantum vibrations of the atoms that the zero-point terms cover, with those under 50 cm⁻¹ raised to that. The spread is that of the methods with dispersion. It isn't the whole error, since tunnelling, other paths, anharmonic motion and the other atoms' entropy are left out. None is given where a barrier is too low for the theory, or from a molecule that the method binds by under 3kT. They haven't been checked against measurements, and aren't rates of growth or etching.", "tables": [{"of": "From the surface before the step over the saddle. The products lie above this saddle, so the whole step can be far slower.", "rates": [{"celsius": 25, "log10_per_second": {"r²SCAN+rVV10": 10.6, "rev-vdW-DF2": null, "RPBE": null}}, {"celsius": 250, "log10_per_second": {"r²SCAN+rVV10": 11.5, "rev-vdW-DF2": null, "RPBE": null}}, {"celsius": 600, "log10_per_second": {"r²SCAN+rVV10": 11.9, "rev-vdW-DF2": null, "RPBE": null}}]}, {"of": "Backwards from the path's end over the saddle.", "rates": [{"celsius": 25, "log10_per_second": {"r²SCAN+rVV10": -10.0, "rev-vdW-DF2": -6.7, "RPBE": -12.5}, "spread_in_decades": 3.3}, {"celsius": 250, "log10_per_second": {"r²SCAN+rVV10": -0.2, "rev-vdW-DF2": 1.6, "RPBE": -1.7}, "spread_in_decades": 1.8}, {"celsius": 600, "log10_per_second": {"r²SCAN+rVV10": 4.9, "rev-vdW-DF2": 6.0, "RPBE": 4.1}, "spread_in_decades": 1.1}]}]}, "notes": ["A separate search found no form of the adsorbed product that lies more than 0.05 eV below the path's end in r²SCAN+rVV10."], "states": {"about": "All of these are r²SCAN+rVV10's, unless a key names another method. An atom's number is its place in the cell, and a bonded neighbour is any atom within about 1.3 times the sum of the covalent radii, which at a saddle can be a mere contact. Energies count from the surface before the step, with any arriving gas far away. An imaginary wavenumber is from DFT's curvature along a direction that the optimiser's model gave, so its size is a lower limit. Bader's charges are left out where their basins were doubtful, and on a slab with covalent bonds between like atoms, where their signs can mislead. Löwdin's are on another scale, and are too positive by the electrons that their orbitals miss, as their mean shows. Atoms' moments are Hirshfeld's. Where a molecule has no bound empty level, its LUMO is a state of its box. A d band's centre is taken from 10 eV below the Fermi level to 5 eV above. The dipole is the whole cell's, and is positive where its positive end is on top.", "in_order": [{"state": "the surface before the step", "is": "a minimum", "energy_eV": 0.0, "lengths_Å": {"Al65–Cl66": 4.45, "Al57–Cl66": 2.32, "Ni52–Cl66": 2.45, "Ni54–Cl66": 2.45}, "bonded_neighbours_Å": {"Ni52": "Al42 2.40, Al44 2.41, Al58 2.46, Al63 2.49, Al60 2.50, Al57 2.61, Cl66 2.45, Ni37 2.76", "Ni54": "Al46 2.40, Al44 2.41, Al62 2.43, Al59 2.52, Al60 2.53, Al57 2.58, Cl66 2.45, Ni38 2.78", "Al57": "Cl66 2.32, Ni49 2.40, Ni51 2.42, Ni36 2.52, Ni38 2.52, Ni54 2.58, Ni52 2.61, Al41 2.85, Al63 2.90, Al59 2.90, Al44 3.00", "Al65": "Ni49 2.34, Ni55 2.35, Al63 2.77, Al62 2.78", "Cl66": "Al57 2.32, Ni54 2.45, Ni52 2.45"}, "bader_charges_e": {"Ni52": -1.47, "Ni54": -1.48, "Al57": 1.83, "Al65": 0.84, "Cl66": -0.73}, "loewdin_charges_e": {"Ni52": 0.57, "Ni54": 0.57, "Al57": -0.13, "Al65": 0.07, "Cl66": -0.22, "mean of all atoms": 0.09}, "moments_muB": {"cell": 0.38, "Ni52": 0.0, "Ni54": 0.0, "Al57": 0.0, "Al65": 0.34, "Cl66": 0.0}, "work_function_eV": 4.57, "d_band_centres_from_the_fermi_level_eV": {"Ni52": -1.86, "Ni54": -1.86}, "dipole_e_Å": 0.24}, {"state": "the path's start", "is": "a minimum", "energy_eV": 0.05, "lengths_Å": {"Al65–Cl66": 3.61, "Al57–Cl66": 3.69, "Ni52–Cl66": 2.44, "Ni54–Cl66": 4.72}, "other_bonds_since_the_reactants": "Ni50–Cl66 and Al63–Cl66 formed"}, {"state": "the saddle", "is": "a saddle", "energy_eV": 0.12, "lengths_Å": {"Al65–Cl66": 2.98, "Al57–Cl66": 3.3, "Ni52–Cl66": 2.57, "Ni54–Cl66": 4.51}, "angles_deg": {"Al57–Cl66–Al65": 76, "Ni52–Cl66–Al65": 114, "Ni54–Cl66–Al65": 108}, "imaginary_wavenumber_per_cm": 97, "bonded_neighbours_Å": {"Ni52": "Al44 2.40, Al42 2.44, Al60 2.45, Al63 2.49, Al58 2.52, Al57 2.52, Cl66 2.57", "Ni54": "Al44 2.38, Al46 2.38, Al62 2.43, Al57 2.46, Al59 2.47, Al60 2.50, Ni38 2.77", "Al57": "Ni51 2.43, Ni54 2.46, Ni49 2.50, Ni36 2.51, Ni38 2.51, Ni52 2.52, Al59 2.82, Al41 2.86, Al44 2.90, Al63 2.94", "Al65": "Ni49 2.35, Ni55 2.38, Al63 2.75, Al62 2.81", "Cl66": "Al63 2.32, Ni52 2.57"}, "bader_charges_e": {"Ni52": -1.5, "Ni54": -1.88, "Al57": 1.59, "Al65": 0.97, "Cl66": -0.78}, "loewdin_charges_e": {"Ni52": 0.57, "Ni54": 0.54, "Al57": -0.27, "Al65": 0.13, "Cl66": -0.24, "mean of all atoms": 0.09}, "moments_muB": {"cell": 0.35, "Ni52": 0.0, "Ni54": 0.0, "Al57": 0.0, "Al65": 0.34, "Cl66": 0.01}, "work_function_eV": 4.69, "dipole_e_Å": 0.17, "other_bonds_since_the_reactants": "Al63–Cl66 formed"}, {"state": "the path's end", "is": "a minimum", "energy_eV": -1.23, "lengths_Å": {"Al65–Cl66": 2.08, "Al57–Cl66": 5.16, "Ni52–Cl66": 5.9, "Ni54–Cl66": 5.92}, "bonded_neighbours_Å": {"Ni52": "Al44 2.37, Al42 2.39, Al63 2.44, Al60 2.46, Al58 2.48, Al57 2.49, Ni37 2.77", "Ni54": "Al44 2.37, Al46 2.39, Al62 2.44, Al57 2.46, Al59 2.48, Al60 2.49, Ni38 2.77", "Al57": "Ni54 2.46, Ni49 2.48, Ni51 2.49, Ni52 2.49, Ni36 2.55, Ni38 2.57, Al63 2.84, Al59 2.87, Al41 2.91, Al44 2.93", "Al65": "Cl66 2.08, Ni55 2.33, Ni49 2.33, Al62 2.77, Al63 2.77", "Cl66": "Al65 2.08"}, "bader_charges_e": {"Ni52": -1.86, "Ni54": -1.86, "Al57": 1.55, "Al65": 1.65, "Cl66": -0.83}, "loewdin_charges_e": {"Ni52": 0.55, "Ni54": 0.55, "Al57": -0.29, "Al65": 0.37, "Cl66": -0.24, "mean of all atoms": 0.09}, "work_function_eV": 5.13, "dipole_e_Å": -0.05}, {"state": "the surface after the step", "is": "a minimum", "bonded_neighbours_Å": {"Ni52": "Al44 2.38, Al42 2.38, Al57 2.48, Al60 2.48, Al58 2.48, Al63 2.48", "Ni54": "Al44 2.38, Al46 2.38, Al60 2.48, Al57 2.48, Al59 2.48, Al62 2.48", "Al57": "Ni54 2.48, Ni52 2.48, Ni51 2.48, Ni49 2.48, Ni38 2.56, Ni36 2.56, Al59 2.86, Al63 2.86, Al41 2.91, Al44 2.91"}, "bader_charges_e": {"Ni52": -1.81, "Ni54": -1.81, "Al57": 1.51}, "loewdin_charges_e": {"Ni52": 0.55, "Ni54": 0.55, "Al57": -0.3, "mean of all atoms": 0.09}, "work_function_eV": 4.87, "dipole_e_Å": 0.08}, {"state": "the leaving gas", "is": "a molecule of AlCl", "lengths_Å": {"Al65–Cl66": 2.14}, "bonded_neighbours_Å": {"Al65": "Cl66 2.14", "Cl66": "Al65 2.14"}, "bader_charges_e": {"Al65": 0.85, "Cl66": -0.85}, "loewdin_charges_e": {"Al65": 0.39, "Cl66": -0.31, "mean of all atoms": 0.04}, "homo_lumo_gap_eV": {"r²SCAN+rVV10": 3.99}}]}, "structures": {"about": "Positions in Å of the reacting groups and the atoms that hold them, with the vacuum along +z. The minima and saddles are r²SCAN+rVV10's. The slab is periodic in its plane, so two bonded atoms may be printed a cell apart.", "the path's start": "Ni49 2.86 4.04 12.03; Ni50 -0.03 8.12 11.97; Ni52 2.88 8.13 11.97; Ni54 0.01 -0.03 11.93; Ni55 0.00 4.04 12.03; Al57 4.31 6.05 12.11; Al62 1.43 1.92 12.07; Al63 1.43 6.04 12.05; Al65 1.43 3.95 13.90; Cl66 1.43 7.56 13.85", "the saddle": "Ni49 2.85 4.00 11.98; Ni50 -0.10 8.09 11.89; Ni52 2.90 8.07 12.01; Ni54 0.01 -0.05 11.93; Ni55 0.04 4.01 12.04; Al57 4.33 6.01 12.08; Al62 1.43 1.91 12.08; Al63 1.39 6.09 12.07; Al65 1.51 4.04 13.91; Cl66 1.94 6.99 14.14", "the path's end": "Ni49 2.83 4.04 12.01; Ni50 -0.02 8.11 11.93; Ni52 2.88 8.11 11.93; Ni54 -0.02 -0.03 11.93; Ni55 0.03 4.04 12.01; Al57 4.27 6.06 12.14; Al62 1.43 1.93 12.08; Al63 1.43 6.15 12.08; Al65 1.43 4.04 13.88; Cl66 1.43 4.06 15.96"}, "run_times": ["search for an adatom's site with the learned potential PET-MAD and D3(BJ), 2 runs (66 atoms): 272 to 367 s each on 16 vCPUs (AMD EPYC).", "r²SCAN+rVV10 relaxation, with the learned potential PET-MAD choosing the steps, 6 runs (64 to 66 atoms): 85 to 514 s each on 16 vCPUs (AMD EPYC, Intel Xeon).", "r²SCAN+rVV10 single point, with a search for lower electronic states, 10 runs (64 to 66 atoms): 313 to 816 s each on 16 vCPUs (AMD EPYC, Intel Xeon).", "r²SCAN+rVV10 relaxations of a molecule in the DFT code, from several shapes and spins (2 atoms): 16 s on 8 vCPUs (AMD EPYC).", "search for the step's paths with the learned potential PET-MAD and D3(BJ) (66 atoms): 1,224 s on 16 vCPUs (AMD EPYC).", "starts for a second search with the learned potential PET-MAD and D3(BJ) (66 atoms): 196 s on 8 vCPUs (AMD EPYC).", "searches for saddles and their ends with a learned potential, and not DFT, 6 runs (66 atoms): 13 to 55 s each on one shared H100.", "single points on a second search's paths with the learned potential PET-MAD and D3(BJ) (66 atoms): 52 s on 4 vCPUs (AMD EPYC).", "r²SCAN+rVV10 search for saddles and their ends in the DFT code, with the learned potential PET-MAD choosing the steps (66 atoms): 4,576 s on 16 vCPUs (AMD EPYC).", "r²SCAN+rVV10 relaxation of a molecule in the DFT code, with the learned potential PET-MAD choosing the steps, 2 runs (2 atoms): 18 to 19 s each on 8 vCPUs (AMD EPYC, Intel Xeon).", "r²SCAN+rVV10 single point of a molecule in the DFT code, with a search for lower electronic states, 3 runs (2 atoms): 23 to 28 s each on 8 vCPUs (AMD EPYC, Intel Xeon).", "rev-vdW-DF2 single point of a molecule in the DFT code, with a search for lower electronic states (2 atoms): 12 s on 8 vCPUs (AMD EPYC).", "RPBE single point of a molecule in the DFT code, with a search for lower electronic states (2 atoms): 13 s on 8 vCPUs (AMD EPYC).", "rev-vdW-DF2 single point, with a search for lower electronic states, 2 runs (66 atoms): 159 to 232 s each on 16 vCPUs (AMD EPYC, Intel Xeon).", "RPBE single point, with a search for lower electronic states, 2 runs (66 atoms): 271 to 328 s each on 16 vCPUs (AMD EPYC, Intel Xeon).", "r²SCAN+rVV10 single point, with a search for lower electronic states (66 atoms): 365 s on 32 vCPUs (AMD EPYC).", "rev-vdW-DF2 single points on 3 structures in the DFT code, with a search for lower electronic states (66 atoms): 762 s on 16 vCPUs (AMD EPYC).", "RPBE single points on 3 structures in the DFT code, with a search for lower electronic states (66 atoms): 487 s on 16 vCPUs (AMD EPYC).", "r²SCAN+rVV10 single points on 3 structures in the DFT code, with a search for lower electronic states (66 atoms): 1,283 s on 32 vCPUs (Intel Xeon).", "r²SCAN+rVV10 force constants by finite differences in the DFT code, 4 runs (64 to 66 atoms): 753 to 2,023 s each on 16 vCPUs (AMD EPYC, Intel Xeon).", "r²SCAN+rVV10 force constants by finite differences in the DFT code (2 atoms): 28 s on 8 vCPUs (AMD EPYC).", "relaxations with a learned potential, and not DFT (66 atoms): 1 s on one shared H100.", "r²SCAN+rVV10 rough relaxation of a proposed minimum in the DFT code, with the learned potential PET-MAD choosing the steps, 3 runs (66 atoms): 488 to 562 s each on 16 vCPUs (AMD EPYC 9755).", "r²SCAN+rVV10 rough relaxation of a proposed saddle across its mode in the DFT code, with the learned potential PET-MAD choosing the steps, 3 runs (66 atoms): 410 to 552 s each on 16 vCPUs (Intel Xeon)."]}